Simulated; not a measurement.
{"formula": "LaRh2Zn2", "space_group": "I4/mmm", "property": "relaxed structure and formation energy", "method": {"name": "r²SCAN", "program": "dft", "known_error": "On alloys and other crystals with few anions or none in our tests, it missed measured formation enthalpies by 0.05 eV per atom and volumes by 1.5% on average. Its competing phases and elements may have used any of our builds. Put on one zero, their energies agreed within 0.13 meV per atom in nine of ten, but about one magnetic run in fifty ended in another state."}, "notes": ["A learned potential took the relaxation's first steps, and DFT finished it. No distortion of lower symmetry was looked for, except any that an order of spins or orbitals brings, so the crystal may be unstable against one.", "The hull is built from a list of measured and predicted phases of these elements, in the same method. Most of those were relaxed by a learned potential and then loosely by DFT, which in a few left the potential's cell as it was.", "In our tests the cohesive energies of 22 transition metals missed by 0.4 eV per atom on average, and a compound carries its elements' errors in proportion.", "The states at the Fermi level are averaged over about 0.1 eV.", "The formation energy is relative to double hcp La, fcc Rh and hcp Zn.", "Our list of phases has no other structure of this formula, so none was compared."], "structure": {"cell": {"a": 4.469, "c": 9.228}, "sites": [["La", "2a", 0, 0, 0], ["Rh", "4d", 0, 0.5, 0.25], ["Zn", "4e", 0, 0, 0.3671]], "relaxed_in": "r²SCAN", "before_relaxation": {"source": "a calculated one from the Alexandria database", "space_group": "I4/mmm", "cell": {"a": 4.504, "c": 9.307}, "sites": [["La", "2a", 0, 0, 0], ["Rh", "4d", 0, 0.5, 0.25], ["Zn", "4e", 0, 0, 0.3684]]}}, "values": {"formation_energy_eV_per_atom": -0.59, "energy_above_hull_meV_per_atom": 76, "cohesive_energy_eV_per_atom": 4.14, "band_gap_eV": 0.0, "states_at_fermi_level_per_eV_per_atom": 0.35, "unenhanced_sommerfeld_coefficient_mJ_per_K2_per_mol_of_atoms": 0.82, "density_g_per_cm3": 8.57, "volume_Å3_per_atom": 18.43, "magnetic_order": "none", "dimensions_of_bonding": 3, "is_polar": false, "nearest_neighbours_Å": {"Zn–Zn": 2.45, "Rh–Zn": 2.48, "La–Rh": 3.21}, "neighbours": {"La": "8 Rh at 3.21 Å and 10 Zn at 3.39 Å", "Rh": "4 Zn at 2.48 Å, 4 Rh at 3.16 Å and 4 La at 3.21 Å", "Zn": "1 Zn at 2.45 Å, 4 Rh at 2.48 Å and 5 La at 3.39 Å"}, "lowest_mixture_of_other_formulas": [{"formula": "LaRh2Zn3", "space_group": "P6/mmm", "share_of_atoms": 0.8, "formation_energy_eV_per_atom": -0.65, "structure_is_from": "our own calculations"}, {"formula": "LaRh2", "space_group": "Fd-3m", "share_of_atoms": 0.2, "formation_energy_eV_per_atom": -0.731, "structure_is_from": "the Materials Project"}], "energy_above_that_mixture_meV_per_atom": 76}, "notes_on_the_results": {"notes": ["No lower state came from starting with parallel spins."]}, "run_times": {"relaxation_and_ground_state": ["The learned potential PET-MAD, first guess at the structure, which DFT may not use (5 atoms): 15 s on 4 vCPUs (AMD EPYC).", "r²SCAN single point, 5 runs (5 atoms): from 11 s (400 k-points, spin-polarised, light settings) to 18 s (972 k-points) on 4 vCPUs (Intel Xeon), summing to 73 s.", "r²SCAN relaxation (5 atoms, 400 k-points, 5 steps): 16 s on 4 vCPUs (Intel Xeon).", "r²SCAN single point with band energies (5 atoms, 600 k-points, bands at 210 k-points): 17 s on 4 vCPUs (Intel Xeon).", "Together these used 8.1 vCPU-minutes."]}}